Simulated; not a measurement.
{"material": "R-3c AlF₃(01-12) on Pnma NiSi(001)", "what": "A dielectric film's permittivity, and the inverse capacitance of its ideal interface, calculated in r²SCAN+rVV10", "check_against_measurements": "The interface capacitance from this method failed its check against measurements, so it is only an ideal, abrupt interface's and shouldn't be taken for a real device's. On six measured capacitors it did worse than guessing, being about 60 m²/F too low for two of amorphous Al₂O₃, for which sapphire stood in, and from 7 too low to 9 too high for the others. The permittivities were far better than guessing, but also missed the bars that were set beforehand: the static one through a few crystals with soft modes, and the electronic one narrowly.", "cell": {"method": "Both lattices are from r²SCAN+rVV10 in VASP, and the electrode is strained to fit the film. This is the pair's smallest fit, whose faces needn't be those that would grow. The learned potential PET-MAD, with D3's dispersion, relaxed 32 placings and chose the endings and how the two lie. r²SCAN+rVV10 in our DFT code then relaxed the stack to 0.01 eV/Å, within any symmetry that it nearly had, and with the electrode's last 3 Å held where that potential left it. The DFT runs have no spin. It wasn't searched for unstable modes, and nothing tests whether the two would react.", "film": {"bulk_lattice_lengths_A": [4.795, 4.795, 12.48], "atoms": 112, "thickness_between_outer_atoms_A": 24.4, "plane_at_the_interface_before_relaxing": "2 F"}, "electrode": {"bulk_lattice_lengths_A": [5.109, 3.329, 5.567], "atoms": 60, "thickness_between_outer_atoms_A": 13.7, "plane_at_the_interface_before_relaxing": "3 Si", "strain_in_the_plane": "−2.2% and −4.0%"}, "shortest_distance_across": "1.85 Å, from the electrode's Si to the film's F"}, "definitions": "The permittivity is along the film's normal. For a film of thickness t, 1/C per area is t/(ε ε₀) plus this one interface's inverse capacitance, and a capacitor's other interface adds its own. t counts from where the film would begin if all its atoms had the density of its middle, and each Å by which that plane is moved into the film adds 11.29/ε m²/F. A negative value only means that the film acts thinner than t. The added oxide thickness is the same quantity in Å of SiO₂. The electrode's imperfect screening is included. A small part of that, the Fermi level's rise within its bands, was worked out from its levels outside the program. Here t counts from 1.08 Å above the electrode's highest atom. Our DFT code's own output counts t from the input's dielectric_boundary, midway between the two sides, and lacks that small part, so it prints another value.", "with_relaxed_ions": {"method": "r²SCAN+rVV10, on 5×3 k-points with 0.15 eV of Gaussian smearing. A charged sheet over the film draws in 3×10¹² electrons per cm², and the values come from a straight line through the potential's change in the film. The ions relax in its field, at 0 K, with the film free along its normal and in shear but clamped in its plane. Constant forces cancel those that the first relaxation left.", "program": "Our DFT code (PAW, 500 eV)", "known_error": "The permittivity was a median of 4% from measurements at room temperature, on 39 crystals, but four of the five measured above 30 came out 18 to 110% too high. The inverse capacitance failed its check, and in trials on about 40 stacks a thicker film, a tighter relaxation or an electrode's finer k-mesh moved it by up to 0.8 m²/F, but for one that then fell into another structure.", "errors_from_the_lines_bend_and_any_leak_alone": {"permittivity": 0.02, "inverse_capacitance_m2_per_F": 0.1}, "static_permittivity": 4.86, "inverse_interface_capacitance_m2_per_F": -2.9, "added_oxide_thickness_A": -1.0}, "with_frozen_ions": {"method": "r²SCAN+rVV10, on 5×3 k-points with 0.15 eV of Gaussian smearing. A charged sheet over the film draws in 3×10¹² electrons per cm², and the values come from a straight line through the potential's change in the film. The ions are frozen.", "program": "Our DFT code (PAW, 500 eV)", "known_error": "The permittivity was 5% too high on average, against 36 measured crystals. This inverse capacitance wasn't compared with measurements. A k-mesh twice as fine moved it by up to 0.3 m²/F on ten electrodes. VASP repeated it within 0.5 on five of the six stacks that had a value in both codes.", "errors_from_the_lines_bend_and_any_leak_alone": {"permittivity": 0.0009, "inverse_capacitance_m2_per_F": 0.03}, "electronic_permittivity": 1.98, "inverse_interface_capacitance_m2_per_F": 0.9, "added_oxide_thickness_A": 0.3}, "bulk_crystal": {"method": "The dielectric response of the film's bulk crystal in r²SCAN+rVV10, along the film's normal, at 0 K and in a fixed cell", "program": "our DFT code", "known_error": "Against measurements, the electronic value was 5% too high on average (41 crystals). The static one was a median of 5% off (43), but up to 60% too high where a mode is soft, and over three times too high in rutile.", "pressure_at_this_lattice_GPa": 0.3, "static_permittivity": 4.84, "electronic_permittivity": 1.98}, "structure": {"about": "As relaxed above. The first 112 atoms are the film's.", "cell_in_the_plane_A": [[0.0, 4.997], [-9.59, 0.0]], "symbols": "F F F Al Al F F F F F F Al Al F F F F F F Al Al F F F F F F Al Al F F F F F F Al Al F F F F F F Al Al F F F F F F Al Al F F F F F F Al Al F F F F F F Al Al F F F F F F Al Al F F F F F F Al Al F F F F F F Al Al F F F F F F Al Al F F F F F F Al Al F F F Si Ni Ni Si Si Ni Ni Si Si Ni Ni Si Si Ni Ni Si Si Ni Ni Si Si Ni Ni Si Si Ni Ni Si Si Ni Ni Si Si Ni Ni Si Si Ni Ni Si Si Ni Ni Si Si Ni Ni Si Si Ni Ni Si Si Ni Ni Si Si Ni Ni Si", "positions_A": "-2.80 3.98 45.04; -0.81 4.96 43.67; -1.21 2.42 43.70; -2.29 3.89 43.46; 0.07 1.37 43.12; -3.68 2.78 42.97; -3.27 0.38 42.96; -0.46 1.30 41.47; -1.84 3.79 41.61; -3.27 2.21 40.18; -3.76 4.72 40.17; -9.50 1.20 39.77; -2.31 3.70 39.87; -1.36 5.17 39.45; -0.87 2.69 39.46; -2.80 3.59 38.11; -4.21 1.10 38.06; -0.87 4.51 36.71; -1.36 2.00 36.72; -2.32 3.49 36.37; 0.08 0.99 36.35; -3.76 2.48 36.00; -3.27 4.97 36.00; -0.41 0.89 34.63; -1.83 3.39 34.63; -3.27 1.80 33.24; -3.76 4.30 33.25; 0.08 0.79 32.90; -2.32 3.29 32.90; -1.36 4.77 32.55; -0.87 2.28 32.55; -2.81 3.20 31.17; -4.24 0.68 31.15; -0.87 4.10 29.80; -1.37 1.61 29.82; -2.32 3.09 29.45; 0.08 0.59 29.47; -3.76 2.08 29.08; -3.26 4.58 29.07; -0.42 0.51 27.75; -1.86 2.96 27.71; -3.29 1.40 26.18; -3.79 3.91 26.29; -9.52 0.39 26.05; -2.33 2.90 25.97; -1.37 4.40 25.69; -0.86 1.88 25.65; -2.73 2.93 24.24; -4.45 0.16 24.11; -0.92 3.74 22.76; -1.46 1.16 22.98; -2.36 2.71 22.50; -4.78 0.28 22.25; -3.82 1.78 22.42; -3.31 4.19 22.05; -1.77 2.32 20.86; -7.60 3.98 45.04; -5.61 4.96 43.67; -6.00 2.42 43.70; -7.08 3.89 43.46; -4.72 1.37 43.11; -8.48 2.78 42.98; -8.07 0.38 42.96; -5.26 1.30 41.47; -6.64 3.79 41.61; -8.07 2.21 40.18; -8.55 4.72 40.17; -4.71 1.20 39.76; -7.10 3.70 39.87; -6.15 5.17 39.45; -5.66 2.69 39.46; -7.59 3.59 38.11; -9.00 1.10 38.07; -5.66 4.51 36.71; -6.16 2.00 36.71; -7.11 3.49 36.37; -4.71 0.99 36.33; -8.56 2.48 36.00; -8.06 4.97 36.00; -5.20 0.89 34.61; -6.62 3.39 34.63; -8.06 1.80 33.26; -8.56 4.30 33.26; -4.71 0.79 32.88; -7.11 3.29 32.90; -6.16 4.78 32.54; -5.66 2.28 32.54; -7.59 3.19 31.16; -9.01 0.69 31.18; -5.67 4.10 29.75; -6.16 1.60 29.77; -7.11 3.09 29.43; -4.72 0.59 29.40; -8.56 2.08 29.10; -8.07 4.57 29.09; -5.17 0.52 27.66; -6.63 2.97 27.70; -8.07 1.41 26.32; -8.58 3.89 26.37; -4.75 0.38 25.88; -7.13 2.90 25.96; -6.22 4.40 25.65; -5.69 1.89 25.57; -7.57 2.87 24.19; -9.02 0.23 24.34; -5.81 3.77 22.36; -6.28 1.25 22.72; -7.26 2.72 22.41; 0.01 5.22 22.69; -8.79 1.72 22.33; -8.23 4.24 22.11; -7.29 2.38 20.65; -1.44 3.61 6.00; -9.43 2.11 6.61; -9.43 4.57 7.27; -1.44 1.11 7.86; -9.43 2.94 8.78; -1.43 4.50 9.47; -1.44 1.99 10.12; -9.43 0.44 10.80; -1.43 3.63 11.66; -9.43 2.06 12.35; -9.44 4.56 13.02; -1.44 1.12 13.70; -9.45 2.91 14.57; -1.40 4.50 15.26; -1.46 2.02 15.93; -9.45 0.44 16.65; -1.49 3.58 17.63; -9.47 2.10 18.12; -9.40 4.72 18.83; -1.56 1.17 19.36; -4.63 3.61 6.00; -3.04 2.11 6.61; -3.04 4.57 7.27; -4.63 1.11 7.86; -3.04 2.94 8.78; -4.64 4.50 9.47; -4.64 2.00 10.12; -3.03 0.43 10.79; -4.64 3.62 11.68; -3.02 2.07 12.32; -3.02 4.57 13.00; -4.63 1.14 13.65; -3.00 2.94 14.54; -4.60 4.50 15.17; -4.61 1.99 15.82; -3.02 0.45 16.58; -4.62 3.66 17.33; -3.28 2.04 18.16; -3.18 4.62 18.72; -4.73 1.01 19.71; -7.83 3.61 6.00; -6.23 2.11 6.61; -6.23 4.57 7.27; -7.83 1.11 7.86; -6.23 2.94 8.78; -7.84 4.50 9.47; -7.83 2.00 10.12; -6.24 0.43 10.80; -7.84 3.63 11.67; -6.25 2.07 12.34; -6.24 4.56 13.02; -7.84 1.12 13.70; -6.26 2.95 14.57; -7.91 4.49 15.25; -7.84 2.00 15.91; -6.24 0.43 16.49; -7.81 3.55 17.59; -5.98 2.03 18.02; -6.16 4.60 18.65; -7.68 1.26 19.23"}, "run_times": ["structure search with the learned potential PET-MAD and D3 (172 atoms): 715 s on 16 vCPUs (AMD EPYC).", "r²SCAN+rVV10 relaxation of the stack in our DFT code (172 atoms): 542 s on 32 vCPUs (AMD EPYC).", "r²SCAN+rVV10 gating of the stack with frozen ions in our DFT code (172 atoms): 901 s on 16 vCPUs (AMD EPYC).", "r²SCAN+rVV10 gating of the stack with relaxed ions in our DFT code (172 atoms): 2,421 s on 32 vCPUs (AMD EPYC).", "r²SCAN+rVV10 dielectric response of the bulk crystal in our DFT code (8 atoms): 24 s on 16 vCPUs (AMD EPYC)."]}